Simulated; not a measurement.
{"formula": "Rb2CaCd2O4", "space_group": "C2/m", "property": "lattice thermal conductivity", "of": {"temperature_K": 600}, "method": {"name": "the phonons' Boltzmann equation with three-phonon, four-phonon and isotope scattering, and wave-like tunnelling between branches, on forces from r²SCAN", "program": "The DFT code, phono3py 4.13 and FourPhonon 1.3, with our own scripts for the force constants", "known_error": "In our tests near 300 K, some in PBEsol, crystals that were too anharmonic for this method or had imaginary modes came out at 0.3 to 4 times the measured value."}, "notes": ["The crystal is taken as perfectly ordered, and any mixing of its elements on one kind of site, as in a solid solution, would usually lower the conductivity, and greatly if their masses differ widely.", "Wavevectors q are in the reciprocal axes of the conventional cell.", "The remaining notes are on the crystal's structure and ground state.", "The gap of an oxide of Zn, Cd, In or tetravalent Sn in r²SCAN is often half the real one."], "caution": "Some of these results are doubtful; see the notes after them.", "values": {"conductivity_W_per_m_K": null}, "structure": {"cell": {"a": 13.093, "b": 3.683, "c": 9.131, "beta": 129.7}, "sites": [["Rb", "4i", 0.1753, 0, 0.7829], ["Ca", "2a", 0, 0, 0], ["Cd", "4i", 0.3706, 0, 0.6312], ["O", "4i", 0.2161, 0, 0.3262], ["O", "4i", 0.4389, 0, 0.1056]], "relaxed_in": "r²SCAN", "starting_structure": "a calculated one from the Alexandria database"}, "ground_state": {"method": "r²SCAN", "program": "dft", "energy_above_hull_meV_per_atom": 29, "magnetic_order": "none"}, "notes_on_the_results": {"notes": ["The conductivity isn't settled, since in displacements as large as thermal motion's at 600 K the cubic forces are 34.3% of the harmonic ones, and we trust force constants of the lattice at rest only up to 30%. Its phonons' widths are on average 7.8% of their frequencies. The fitted force constants give no imaginary phonon.", "The solution itself came to 1.45 W/(m K), as a mean over directions. That and the figures below may be far off, and count as no values. In our tests, crystals that were too anharmonic mostly came out at 0.4 to 0.9 times their measured conductivities, but CuI at 4 times. The force constants were fitted to the forces in 158 randomly displaced supercells, with Born charges found by perturbation theory with r²SCAN.", "By direction, the solution came to 1.05 W/(m K) along a, 1.69 along b and 1.25 along c, and its principal values are 1.02, 1.63 and 1.69. The lowest lies 13° from a.", "The heat capacity is 2.13 MJ/(m³ K). In displacements as large as classical thermal motion's, the cubic forces are 34% of the harmonic ones. The strongest bonds set that figure, which says little of a loosely held atom. Over all the modes, most of which carry little heat, the phonons' widths are on average 7.8% of their frequencies. Four-phonon collisions make 15% of the scattering of those that carry the heat.", "Half of the heat is carried by phonons below 45 cm⁻¹, and nine tenths below 189, in a spectrum that reaches 557. Half is carried by free paths of over 10 nm, in modes that hold 1.0% of the heat capacity. Half is carried by phonons that are faster than 2.2 km/s, and half by those that live longer than 4.3 ps. These medians follow whichever modes still carry the heat, so more scattering can raise them.", "By frequency, in steps of 50 cm⁻¹ from zero, the shares of the heat are 55, 26, 6, 3, 2, 1 and 3%, with 4% above 350. By branch, counted from the lowest at each wavevector, the first 6 carry 28, 22, 22, 2, 2 and 2%, and the other 21 together 22%.", "These are the 8 modes with the largest shares of the heat on this mesh of 1,050 wavevectors, each with its number of equivalent wavevectors, its frequency, speed and lifetime, and their joint share: branch 1 at q = (1/5, 0, −1/7), ×2, 11 cm⁻¹, 2.7 km/s, 65 ps, 3.0%; branch 1 at q = (1/5, 1/15, −1/7), ×4, 17 cm⁻¹, 2.2 km/s, 49 ps, 2.8%; branch 3 at q = (0, 1/15, 0), ×2, 25 cm⁻¹, 4.1 km/s, 21 ps, 2.6%; branch 2 at q = (1/5, 1/15, −1/7), ×4, 20 cm⁻¹, 2.3 km/s, 32 ps, 2.1%; branch 3 at q = (1/5, 0, −1/7), ×2, 23 cm⁻¹, 4.0 km/s, 18 ps, 1.8%; branch 3 at q = (1/5, 1/15, 0), ×4, 37 cm⁻¹, 4.0 km/s, 8.7 ps, 1.7%; branch 2 at q = (0, 0, 1/7), ×2, 18 cm⁻¹, 2.5 km/s, 32 ps, 1.6%; branch 3 at q = (0, 1/15, 1/7), ×4, 40 cm⁻¹, 4.0 km/s, 7.5 ps, 1.5%. The modes nearest Γ also stand for the longer waves that the mesh misses, so their shares, and those of the lowest frequencies, depend on the mesh. The four-phonon rates are sampled at random, so the lifetime and share of a mode that is scattered mostly that way can be far off.", "It would be 17% higher without four-phonon scattering, the same with one isotope of each element, and 1% lower by relaxation times, which treat every collision as resisting the flow. Tunnelling between modes gives 18% of it, or 0.26 W/(m K), which is left out of the shares of the heat above. Our own correction for the longest sound waves, which phono3py's mesh samples poorly, gives 10% of the conductivity. In grains of 100 nm, whose walls scatter every phonon, it is 1.23 W/(m K), or 85% as much. That includes 0.26 W/(m K) of tunnelling, which was calculated again with the walls' scattering added to the modes' widths. Of the heat in those grains, tunnelling aside, half is carried below 53 cm⁻¹ and nine tenths below 245, and the lowest three branches carry 66%. With tunnelling, the conductivity within such a grain is 0.87 W/(m K) along a, 1.46 along b and 1.02 along c. Tunnelling isn't calculated again for the mean values without four-phonon scattering and with one isotope of each element, but is held at 0.26 W/(m K).", "By the fitted force constants, the lowest optical mode at Γ is 69 cm⁻¹, moving the atoms mostly along a, with 69% of its kinetic energy on Cd and 29% on Rb; and the lowest mode of the waves that double the cell, at q = (1, 0, 1/2), is 37 cm⁻¹, with 63% of its kinetic energy on Cd, 17% on O and 12% on Ca. Under 40 cm⁻¹ the fit can be off by tens of cm⁻¹, and can hide a weak instability. A mode can be low because its atoms are heavy, so these shares needn't show which atom is held most loosely.", "At 600 K its phonons are strongly damped. Heat then also shifts their frequencies, which is left out, and can change the value by a third or more.", "A separate calculation of its harmonic spectrum, by frozen waves, found no imaginary mode at its own wavevectors."]}, "run_times": {"this_property": ["Drawing of randomly displaced supercells: 2 s on 4 vCPUs (AMD EPYC).", "r²SCAN single point, 112 runs: from 6 s (45 atoms, 2×2×2 k-mesh) to 51 s (45 atoms, 3×3×3 k-mesh) on 16 vCPUs, summing to 25 min.", "r²SCAN single point, 50 runs: from 6 s (27 atoms, 2×2×2 k-mesh) to 41 s (27 atoms, 15 k-points) on 4 vCPUs, summing to 10 min.", "r²SCAN DFPT permittivity and Born charges with their ground state (9 atoms, 96 k-points, further k-points of its own for the field's response): 40 s on 16 vCPUs (Intel Xeon).", "phono3py and FourPhonon, phonon Boltzmann transport with three-phonon scattering and randomly sampled four-phonon processes, after a fit of force constants to given forces (9 atoms, 1,050 three-phonon q-points): 4.9 min on 16 vCPUs (AMD EPYC).", "Together these used 8.7 vCPU-hours."]}}